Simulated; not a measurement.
{"formula": "Cu2TiSe3", "space_group": "C2/m", "property": "point defect", "of": {"defect": "Ce on Cu's site", "site": ["Cu", "4i", 0.0418, 0, 0.1635]}, "method": {"name": "HSE06 supercell at one k-point, with the atoms held where r²SCAN left them after a search in PBEsol, and corrected for its size", "program": "VASP 6.6.1, with our DFT code for the band gap and the permittivities, and pydefect 0.10.1 for the correction", "known_error": "Levels of a 4f shell weren't checked against measurement, but in r²SCAN Eu's lay 1.1 and 2.9 eV nearer the valence band, in two crystals, than an empirical model of spectra puts them."}, "notes": ["The remaining notes are on the crystal's structure and ground state.", "r²SCAN puts Cu's and Ag's filled d levels too high, so such a compound's gap is typically 0.6 to 1.1 eV too narrow, and can close."], "caution": "Some of these results are doubtful; see the notes after them.", "values": {"stable_charges": null, "transition_levels": null}, "structure": {"cell": {"a": 18.724, "b": 3.758, "c": 6.691, "beta": 95.09}, "sites": [["Cu", "4i", 0.0418, 0, 0.1635], ["Cu", "4i", 0.2898, 0, 0.5626], ["Ti", "4i", 0.3532, 0, 0.9427], ["Se", "4i", 0.0901, 0, 0.8431], ["Se", "4i", 0.2448, 0, 0.2107], ["Se", "4i", 0.4172, 0, 0.6409]], "relaxed_in": "r²SCAN", "starting_structure": "a calculated one, made by putting other elements into a structure from the Materials Project or the Crystallography Open Database and relaxing it with the learned potential PET-OMat"}, "ground_state": {"method": "r²SCAN", "program": "our DFT code", "energy_above_hull_meV_per_atom": 0, "magnetic_order": "none"}, "notes_on_the_results": {"notes": ["Charges from +3 to +1 were calculated, in a supercell of 48 atoms whose images lie 10.1 Å apart. There, at one mean-value k-point, away from Γ, VASP relaxed eleven defect structures with PBEsol, and then, with r²SCAN, the best at each charge that the defect held. A relaxation stops, often at its first step in the second functional, once it is predicted to gain under 4 meV more in the first or 8 meV in the second, and that gain is counted. One that runs out of steps may have up to 50 meV left. The size correction (after Kumagai and Oba) uses a static permittivity of 12 to 31 by axis, from our DFT code's perturbation theory with r²SCAN. That functional gives this crystal a direct gap of only 0.47 eV, so the permittivity is a rough one, from a coarse k-mesh that avoids the points of high symmetry. Of two sites it is on the one that is lowest at a charge of +3, by 0.19 eV in PBEsol. Its other charges were started only there, and on another site its levels may differ.", "VASP then ran HSE06 on three of the defect's structures and on the perfect cell, with the atoms held. Those are the states that were stable in r²SCAN or might become so, with any other spin that lay lowest in PBEsol but that neither of the two could hold, and the hybrid hasn't tested any other charge. The valence-band top is the perfect cell's highest level, moved by r²SCAN's step from its k-point to the true top, and the gap of 0.8 eV is HSE06's by our DFT code.", "Its levels in HSE06 aren't settled, since not every run finished soundly.", "Counting from the valence-band top, the study from r²SCAN's energies, in the same gap, has (+2/+1) not settled; (+1/0) not settled. Not all of that study's levels are settled.", "These further numbers aren't settled. By HSE06's own states, at +3 and +2, the charge is +2 throughout the gap."]}, "run_times": {"this_property": ["Our DFT code, r²SCAN single point (12 atoms, 36 k-points): 9 s on 4 vCPUs (Intel Xeon).", "Our DFT code, HSE06 single point with band energies (12 atoms, 80 k-points, bands at 4 k-points): 4.3 min on 16 vCPUs (AMD EPYC).", "Our DFT code, HSE06 single point (12 atoms, 80 k-points): 3.1 min on 16 vCPUs (AMD EPYC).", "Our DFT code, r²SCAN single point with band energies (12 atoms, 135 k-points, bands at 4 k-points): 23 s on 4 vCPUs (Intel Xeon).", "Our DFT code, r²SCAN DFPT permittivity and Born charges with their ground state (12 atoms, 36 k-points): 3.6 min on 16 vCPUs (AMD EPYC).", "Our DFT code, r²SCAN DFPT Γ-point phonons with their ground state (12 atoms, 36 k-points): 16 min on 16 vCPUs (AMD EPYC).", "pydefect, finite-size charge corrections, 15 runs: 2 to 3 s each on 4 vCPUs (AMD EPYC), summing to 36 s.", "Its runs, timed or not, include those on the perfect crystal, and the semilocal search for the defect's structures."]}}